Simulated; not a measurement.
{"subject": "Diffusion of Mo in place of Si, with one Si vacancy, along the Σ11 (113)[1-10] symmetric tilt boundary of CoSi2 (fluorite)", "series": ["Vacancies, alone or with a guest, diffusing along the Σ11 (113)[1-10] symmetric tilt boundary of CoSi2 (fluorite), in which the moving element changes", "Diffusion of Mo in place of Si, with one Si vacancy, along grain boundaries of CoSi2 (fluorite), in which the boundary changes"], "method": "Plane-wave PAW r²SCAN, at a cutoff of 510 eV, with no spin–orbit coupling, zero-point energy, tunnelling or entropy. The periodic cell has 180 sites and one defect, 8.4 Å from its images. Its size is fixed, as are the atoms at its second boundary, 12.1 Å away. The perfect crystal's cell has 96 sites, and meshes that are about as dense. A learned potential proposed the defect's forms and the hops between them, some of several atoms at once, within about 4.5 Å of the boundary. An optimiser of ours then relaxed on r²SCAN's forces the forms that might be lowest, and the forms and saddles of the lowest routes, aiming at 0.03 eV/Å, on 4 k-points and with a Gaussian smearing of 0.25 eV. Those runs had no spin. It passed by those of the host's hops that the potential, corrected by the case's DFT results, put about 0.3 eV or more under their route's top. Hops in which atoms pass from site to site in a ring round the cell, or that take an antisite about half its width from the rest of the defect, were left out. Each relaxed hop was traced from end to end, in steps that move no atom by more than about 1 Å, so a short one may have no points but its ends and its top. No frequencies were calculated. Each energy is a single point on 25 k-points, with a search for lower electronic states, extrapolated from a smearing of 0.15 eV. There the program solves a few k-points and interpolates to the rest, and the search's trials take a coarser mesh. The other methods are such single points on r²SCAN's deciding structures, on 25 k-points, scaled to their own volume of CoSi2: PBEsol (390 eV, lengths × 0.9993) and RPBE (390 eV, lengths × 1.0144). Lengths, charges and moments are r²SCAN's. A route is a chain of hops that carries Mo on without end, at least partly along the named direction, and its migration barrier is its highest point over that defect's lowest form. A guest and its vacancy or extra atom travel together, within about half the cell's width, so routes on which they part are left out. Of the host's atoms only Si was sent from site to site, so forms and routes with antisites weren't sought, though any that turned up count. They could raise or lower the barrier. Each migration barrier counts from the lowest state in its own cell, so where the boundary binds the mover it can have a higher one than the crystal and still carry more.", "known_errors": "In random cases without a gap, a second search, twice as hard and on another potential, changed the easiest direction's value by 0.03 eV on average (2% of the mean value), and by over 0.1 eV in 4 of 32, and the other direction's by 0.02 eV on average (1% of the mean value), and by over 0.1 eV in 3 of 32. In tests, mostly of metals' grain boundaries, a new search in a cell of about twice the area changed the easiest direction's value by 0.15 eV on average (8% of the mean value), and by over 0.1 eV in 7 of 12, and the other direction's by 0.13 eV on average (6% of the mean value), and by over 0.1 eV in 3 of 11. One ordered boundary or interface at 0 K isn't a real one, which is more disordered and has many routes. ", "lab_check": "Too few measurements could be compared to pass or fail our migration barriers in conducting compounds. The mean error of r²SCAN was 1.56 eV for 3 loosely measured activation energies of guests in films of TiN (205% of their size, with all of ours too high). Such measurements disagree widely, and a film may have open gaps between its grains.", "clean_boundary": {"method": "r²SCAN", "crystal": "fluorite", "sigma": 11, "disorientation_deg": 50.48, "energy_J_m2": 1.024, "excess_volume_A": 0.06, "roomiest_hole_radius_A": 2.29, "roomiest_hole_radius_in_the_bulk_A": 2.3, "repeat_in_coincidence_cells": 2, "found_by": "A search of 2,272 trials on interatomic potentials, ranked by the learned PET-MAD, varied the grains' slide, the boundary's number of atoms and its repeat, at the crystal's composition. r²SCAN relaxed the lowest candidates, and this is the lowest of those that ended soundly, or the simplest that ties with it."}, "doubts": ["At the boundary a lone Si vacancy's lowest form has antisites in r²SCAN. Those weren't sought systematically beside the guest, so the pair may be only metastable, and its values don't compare with that vacancy's.", "Some of these results are doubtful; see the notes after them."], "in_the_perfect_crystal": [{"defect": "Mo in place of Si, with one Si vacancy", "searched": {"PET-MAD": {"starts": 109, "forms": 20, "paths": 76}, "r²SCAN": {"forms": 9, "paths": 4, "further_tops_looked_at": 1}}, "forms": [{"form": "A", "Mo": {"neighbours_A": {"Co": [2.34, 2.34, 2.34, 2.34], "Si": [2.66, 2.66, 2.66, 2.73, 2.73, 2.73]}, "next_atom_beyond_those_A": 3.67, "Voronoi_volume_A3": 14.1, "from_the_nearest_Si_site_A": 0.12, "Bader_charge_e": 0.8}, "emptiest_Si_site_before_it_was_emptied": {"neighbours_A": {"Co": [2.3, 2.3, 2.3, 2.3], "Si": [2.66, 2.66, 2.66, 2.66, 2.66, 2.66]}, "next_atom_beyond_those_A": 3.76, "Voronoi_volume_A3": 13.5}, "nearest_atom_to_that_site_now_A": 2.14, "Mo_to_that_A": 4.49, "over_the_lowest_form_eV": {"r²SCAN": 0.0}}, {"form": "B", "Mo": {"neighbours_A": {"Co": [2.39, 2.4, 2.42], "Si": [2.54, 2.54, 2.56, 2.8, 2.84, 2.84]}, "next_atom_beyond_those_A": 3.35, "Voronoi_volume_A3": 15.5, "from_the_nearest_Si_site_A": 0.3, "Bader_charge_e": 0.65}, "emptiest_Si_site_before_it_was_emptied": {"neighbours_A": {"Co": [2.3, 2.3, 2.3, 2.3], "Si": [2.66, 2.66, 2.66, 2.66, 2.66, 2.66]}, "next_atom_beyond_those_A": 3.76, "Voronoi_volume_A3": 13.5}, "nearest_atom_to_that_site_now_A": 2.17, "Mo_to_that_A": 3.53, "host_atoms_well_off_their_sites": 1, "over_the_lowest_form_eV": {"r²SCAN": 1.35}}, {"form": "C", "Mo": {"neighbours_A": {"Co": [2.42], "Si": [2.53, 2.53, 2.54, 2.54]}, "next_atom_beyond_those_A": 3.19, "Voronoi_volume_A3": 17.2, "from_the_nearest_Si_site_A": 1.5, "Bader_charge_e": 0.48, "moment_muB": 0.63}, "emptiest_Si_site_before_it_was_emptied": {"neighbours_A": {"Co": [2.3, 2.3, 2.3, 2.3], "Si": [2.66, 2.66, 2.66, 2.66, 2.66, 2.66]}, "next_atom_beyond_those_A": 3.76, "Voronoi_volume_A3": 13.5}, "nearest_atom_to_that_site_now_A": 1.5, "Mo_to_that_A": 1.5, "host_atoms_well_off_their_sites": 1, "over_the_lowest_form_eV": {"r²SCAN": 1.45}}], "main_hops": [{"hop": 1, "between_forms": ["one that isn't listed", "one that isn't listed"], "atoms_that_move_A": [["Co", 2.52]], "Co_at_the_top": {"neighbours_A": {"Si": [2.15, 2.15, 2.19]}, "next_atom_beyond_those_A": 2.68, "Voronoi_volume_A3": 14.1, "Bader_charge_e": -0.57, "moment_muB": 1.16}, "top_over_the_lowest_form_eV": {"r²SCAN": 2.27}}, {"hop": 2, "between_forms": ["B", "C"], "atoms_that_move_A": [["Si", 2.58], ["Mo", 1.22]], "Mo_at_the_top": {"neighbours_A": {"Co": [2.3, 2.38, 2.42], "Si": [2.51, 2.56, 2.64, 2.74, 2.75, 2.79]}, "next_atom_beyond_those_A": 3.61, "Voronoi_volume_A3": 14.8, "Bader_charge_e": 0.61}, "top_over_its_two_ends_eV": {"r²SCAN": [1.05, 0.95]}, "top_over_the_lowest_form_eV": {"r²SCAN": 2.4}}], "lowest_route_in_any_direction": {"hops_in_a_repeat": 20, "repeat_A": 5.32, "highest_hop": 2, "migration_barrier_eV": {"r²SCAN": 2.4, "PBEsol": 2.04, "RPBE": 2.1}}}], "at_the_boundary": [{"defect": "Mo in place of Si, with one Si vacancy", "searched": {"PET-MAD": {"starts": 700, "forms": 377, "paths": 449}, "r²SCAN": {"forms": 28, "paths": 20, "further_tops_looked_at": 2}}, "forms": [{"form": "A", "Mo": {"height_A": 0.24, "neighbours_A": {"Co": [2.48, 2.55, 2.56, 2.8, 2.97, 2.98], "Si": [2.53, 2.54, 2.76, 2.76, 2.86, 2.92, 3.09]}, "next_atom_beyond_those_A": 3.76, "Voronoi_volume_A3": 14.8, "from_the_nearest_Si_site_A": 0.91}, "emptiest_Si_site_before_it_was_emptied": {"height_A": 1.13, "neighbours_A": {"Co": [2.2, 2.22, 2.46, 2.47], "Si": [2.27, 2.46, 2.52, 2.63, 2.68, 2.71]}, "next_atom_beyond_those_A": 3.42, "Voronoi_volume_A3": 12.1}, "nearest_atom_to_that_site_now_A": 1.38, "Mo_to_that_A": 1.38, "over_the_lowest_form_eV": {"r²SCAN": 0.0}}, {"form": "B", "Mo": {"height_A": 2.55, "neighbours_A": {"Si": [2.45, 2.45, 2.45, 2.48, 2.51, 2.55, 2.58], "Co": [2.56, 2.63, 2.67, 2.73, 2.81, 2.92]}, "next_atom_beyond_those_A": 3.54, "Voronoi_volume_A3": 12.3, "from_the_nearest_Si_site_A": 1.75}, "emptiest_Si_site_before_it_was_emptied": {"height_A": 1.13, "neighbours_A": {"Co": [2.2, 2.22, 2.46, 2.47], "Si": [2.27, 2.46, 2.52, 2.63, 2.68, 2.71]}, "next_atom_beyond_those_A": 3.42, "Voronoi_volume_A3": 12.1}, "nearest_atom_to_that_site_now_A": 1.77, "Mo_to_that_A": 5.32, "over_the_lowest_form_eV": {"r²SCAN": 1.33}}, {"form": "C", "Mo": {"height_A": 1.31, "neighbours_A": {"Co": [2.33, 2.39, 2.42, 2.43], "Si": [2.58, 2.67, 2.69, 2.71, 2.86, 2.88]}, "next_atom_beyond_those_A": 3.2, "Voronoi_volume_A3": 14.1, "from_the_nearest_Si_site_A": 0.18, "moment_muB": 0.02}, "emptiest_Si_site_before_it_was_emptied": {"height_A": 1.13, "neighbours_A": {"Co": [2.21, 2.22, 2.53], "Si": [2.24, 2.51, 2.53, 2.62, 2.77, 2.78]}, "next_atom_beyond_those_A": 3.57, "Voronoi_volume_A3": 13.5}, "nearest_atom_to_that_site_now_A": 1.78, "Mo_to_that_A": 3.58, "over_the_lowest_form_eV": {"r²SCAN": 1.59}}, {"form": "D", "Mo": {"height_A": 2.4, "neighbours_A": {"Co": [2.42, 2.54, 2.77, 2.82, 2.87, 2.92], "Si": [2.46, 2.5, 2.52, 2.56, 2.65, 2.69, 2.94]}, "next_atom_beyond_those_A": 3.82, "Voronoi_volume_A3": 13.6, "from_the_nearest_Si_site_A": 1.59}, "emptiest_Si_site_before_it_was_emptied": {"height_A": 1.49, "neighbours_A": {"Co": [2.26, 2.41, 2.42, 2.43], "Si": [2.49, 2.52, 2.6, 2.63, 2.83]}, "next_atom_beyond_those_A": 3.09, "Voronoi_volume_A3": 13.7}, "nearest_atom_to_that_site_now_A": 2.14, "Mo_to_that_A": 2.14, "over_the_lowest_form_eV": {"r²SCAN": 2.19}}, {"form": "E", "Mo": {"height_A": 0.68, "neighbours_A": {"Si": [2.34, 2.53, 2.54, 2.72, 2.72, 2.78], "Co": [2.34, 2.35, 2.63]}, "next_atom_beyond_those_A": 3.28, "Voronoi_volume_A3": 14.3, "from_the_nearest_Si_site_A": 0.51}, "emptiest_Si_site_before_it_was_emptied": {"height_A": 1.13, "neighbours_A": {"Co": [2.2, 2.22, 2.46, 2.47], "Si": [2.27, 2.46, 2.52, 2.63, 2.68, 2.71]}, "next_atom_beyond_those_A": 3.42, "Voronoi_volume_A3": 12.1}, "nearest_atom_to_that_site_now_A": 1.82, "Mo_to_that_A": 4.19, "over_the_lowest_form_eV": {"r²SCAN": 2.28}}], "main_hops": [{"hop": 1, "between_forms": ["C", "D"], "atoms_that_move_A": [["Mo", 2.19], ["Si", 1.02]], "Mo_at_the_top": {"height_A": 1.54, "neighbours_A": {"Co": [2.41, 2.52, 2.87, 2.91], "Si": [2.59, 2.7, 2.73, 2.76, 2.77, 2.82, 3.01]}, "next_atom_beyond_those_A": 3.3, "Voronoi_volume_A3": 15.9, "moment_muB": 1.16}, "top_over_its_two_ends_eV": {"r²SCAN": [1.25, 0.65]}, "top_over_the_lowest_form_eV": {"r²SCAN": 2.84}}, {"hop": 2, "between_forms": ["one that isn't listed", "one that isn't listed"], "atoms_that_move_A": [["Mo", 2.12], ["Si", 0.94]], "Mo_at_the_top": {"height_A": 0.67, "neighbours_A": {"Si": [2.33, 2.47, 2.49, 2.64], "Co": [2.41, 2.46]}, "next_atom_beyond_those_A": 3.15, "Voronoi_volume_A3": 16.2, "moment_muB": 0.54}, "top_over_the_lowest_form_eV": {"r²SCAN": 2.94}}, {"hop": 3, "between_forms": ["B", "E"], "atoms_that_move_A": [["Mo", 2.26], ["Si", 0.92]], "Mo_at_the_top": {"height_A": 1.34, "neighbours_A": {"Co": [2.26, 2.29, 2.45], "Si": [2.41, 2.5, 2.51, 2.57]}, "next_atom_beyond_those_A": 3.03, "Voronoi_volume_A3": 13.8}, "top_over_its_two_ends_eV": {"r²SCAN": [1.69, 0.73]}, "top_over_the_lowest_form_eV": {"r²SCAN": 3.01}}, {"hop": 4, "between_forms": ["one that isn't listed", "one that isn't listed"], "atoms_that_move_A": [["Mo", 3.15]], "Mo_at_the_top": {"height_A": 0.42, "neighbours_A": {"Si": [2.43, 2.46, 2.46, 2.63, 2.74, 2.81, 2.84, 3.01], "Co": [2.77, 2.85, 2.86, 2.88]}, "next_atom_beyond_those_A": 3.31, "Voronoi_volume_A3": 15.1}, "top_over_the_lowest_form_eV": {"r²SCAN": 3.02}}, {"hop": 5, "between_forms": ["one that isn't listed", "one that isn't listed"], "atoms_that_move_A": [["Si", 2.52]], "Si_at_the_top": {"height_A": 1.58, "neighbours_A": {"Co": [2.25, 2.34, 2.52], "Si": [2.45, 2.82], "Mo": [2.73]}, "next_atom_beyond_those_A": 2.95, "Voronoi_volume_A3": 16.3}, "top_over_the_lowest_form_eV": {"r²SCAN": 3.04}}], "lowest_route_along_[1-10]": {"hops_in_a_repeat": 12, "repeat_A": {"[1-10]": 7.52, "[33-2]": 0.0}, "highest_hop": 1, "migration_barrier_eV": {"r²SCAN": 2.84, "PBEsol": 2.74, "RPBE": 2.5}}, "lowest_route_along_[33-2]": {"highest_hop": 5, "migration_barrier_eV": {"r²SCAN": 3.04, "PBEsol": 2.74, "RPBE": 2.5}}}], "result": {"in the perfect crystal": {"migration_barrier_eV": {"r²SCAN": 2.4, "PBEsol": 2.04, "RPBE": 2.1}}, "along [1-10]": {"migration_barrier_eV": {"r²SCAN": 2.84, "PBEsol": 2.74, "RPBE": 2.5}}, "along [33-2]": {"migration_barrier_eV": {"r²SCAN": 3.04, "PBEsol": 2.74, "RPBE": 2.5}}, "segregation_energy_eV_negative_if_bound": {"r²SCAN": -2.4, "PBEsol": -2.43, "RPBE": -1.97}, "easiest_top_over_the_lowest_state_in_the_perfect_crystal_eV": {"r²SCAN": 0.44, "PBEsol": 0.32, "RPBE": 0.53}, "easiest_direction_less_the_perfect_crystal_eV": {"r²SCAN": 0.44, "PBEsol": 0.7, "RPBE": 0.41}, "agreement": "The methods agree on the sign. In r²SCAN, PBEsol and RPBE the migration barrier is higher along the boundary. They span 0.29 eV, or 41% of the largest.", "with_the_segregation_energy_counted": {"about": "That difference plus the segregation energy is the change in the activation energy of the flux that this defect carries, while it's dilute and in equilibrium with the perfect crystal. A strongly bound one soon fills its sites, and then gains less. Another defect may carry more.", "easiest_direction_less_the_perfect_crystal_eV": {"r²SCAN": -1.96, "PBEsol": -1.73, "RPBE": -1.56}, "agreement": "The methods agree on the sign. In r²SCAN, PBEsol and RPBE that flux has a lower activation energy along the boundary. They span 0.40 eV, or 20% of the largest."}, "log10_rates": {"about": "The common logarithm of (kT/h) exp(−E/kT), per second, with that migration barrier as E. The prefactor is assumed, and entropies and correlation are left out, so it may be off by a few powers of ten. It's for a defect that is already there.", "at_100_C": {"easiest direction": {"r²SCAN": -25.5, "PBEsol": -24.1, "RPBE": -20.9, "spread": 4.6}, "perfect crystal": {"r²SCAN": -19.5, "PBEsol": -14.7, "RPBE": -15.5, "spread": 4.8}}, "at_400_C": {"easiest direction": {"r²SCAN": -8.1, "PBEsol": -7.4, "RPBE": -5.6, "spread": 2.5}, "perfect crystal": {"r²SCAN": -4.8, "PBEsol": -2.1, "RPBE": -2.6, "spread": 2.7}}}}, "structures": {"of": "Mo in place of Si, with one Si vacancy, at the boundary, relaxed in r²SCAN", "cell_A": [[9.3966, 6.233, 0.0], [-5.638, 6.233, 0.0], [0.0, 0.0, 24.167]], "boundary_at_z_A": 12.08, "symbols": "Co Co Co Co Co Co Si Si Si Si Si Si Si Si Si Si Si Si Si Si Si Si Si Si Si Si Co Co Co Co Co Co Co Co Co Co Co Co Co Co Co Co Co Co Co Co Co Co Co Co Co Co Co Co Co Co Co Co Co Co Co Co Co Co Co Co Co Co Co Co Co Co Co Co Co Co Co Co Co Co Si Si Si Si Si Si Si Si Si Si Si Si Si Si Si Si Si Si Si Si Si Si Si Si Si Si Si Si Si Si Si Si Si Si Si Si Si Si Si Si Si Si Si Si Si Si Si Si Si Si Si Si Si Si Si Si Si Si Si Si Si Si Si Si Si Si Si Si Si Si Si Si Si Si Si Si Si Si Si Si Si Si Si Si Si Si Si Si Si Si Si Si Si Si Si Si Si Si Mo", "lowest_form_A": [[7.51, 2.23, 22.85], [1.81, 0.6, 24.09], [5.7, 0.65, 24.14], [9.39, 8.46, 22.85], [3.69, 6.83, 24.09], [7.58, 6.89, 24.14], [5.77, 3.02, 0.04], [1.75, 3.0, 0.04], [3.74, 4.72, 1.1], [7.53, 4.78, 1.14], [3.75, 0.21, 1.38], [7.53, 0.15, 1.49], [1.9, 6.19, 22.57], [3.75, 0.09, 22.69], [7.52, 4.69, 23.04], [3.75, 4.53, 23.04], [7.65, 9.26, 0.04], [3.63, 9.23, 0.04], [5.62, 10.95, 1.1], [9.41, 11.02, 1.14], [5.63, 6.44, 1.38], [9.41, 6.39, 1.49], [3.78, 12.42, 22.57], [5.63, 6.33, 22.69], [9.4, 10.92, 23.04], [5.63, 10.76, 23.04], [5.64, 4.11, 2.04], [1.87, 4.04, 2.06], [3.76, 1.2, 3.46], [7.51, 1.21, 3.5], [3.75, 4.62, 5.28], [7.52, 4.63, 5.3], [1.88, 1.73, 6.76], [5.62, 1.74, 6.79], [5.63, 5.16, 8.53], [1.87, 5.15, 8.56], [7.52, 2.31, 10.0], [3.69, 2.28, 10.07], [1.88, 3.98, 10.83], [7.56, 5.6, 12.02], [3.72, 5.63, 12.06], [3.72, 2.13, 14.01], [7.53, 2.19, 14.14], [5.64, 5.02, 15.53], [1.88, 5.01, 15.54], [5.62, 1.61, 17.31], [1.88, 1.61, 17.28], [7.52, 4.5, 18.79], [3.76, 4.47, 18.84], [3.76, 1.05, 20.58], [7.51, 1.07, 20.58], [1.85, 3.91, 22.08], [5.66, 3.96, 22.09], [7.52, 10.34, 2.04], [3.75, 10.28, 2.06], [5.64, 7.43, 3.47], [9.4, 7.44, 3.5], [5.64, 10.85, 5.28], [9.39, 10.86, 5.3], [3.75, 7.97, 6.74], [7.53, 7.98, 6.8], [7.5, 11.41, 8.57], [3.79, 11.4, 8.58], [9.46, 8.54, 10.07], [5.62, 8.46, 10.0], [3.75, 10.18, 10.78], [9.45, 11.89, 12.03], [5.58, 11.62, 12.06], [5.64, 8.31, 14.14], [9.44, 8.41, 14.02], [7.51, 11.27, 15.5], [3.78, 11.27, 15.53], [7.54, 7.85, 17.31], [3.76, 7.84, 17.34], [9.4, 10.73, 18.79], [5.64, 10.72, 18.83], [5.64, 7.29, 20.58], [9.4, 7.3, 20.58], [3.73, 10.14, 22.07], [7.54, 10.2, 22.09], [5.63, 1.8, 2.3], [1.88, 1.76, 2.3], [3.77, 3.49, 3.29], [7.51, 3.49, 3.31], [1.87, 5.18, 4.07], [5.64, 5.19, 4.08], [1.88, 0.64, 4.75], [5.63, 0.65, 4.76], [3.76, 2.31, 5.57], [7.5, 2.32, 5.58], [1.88, 4.04, 6.48], [5.63, 4.04, 6.46], [3.74, 5.72, 7.28], [7.54, 5.72, 7.3], [7.51, 1.17, 7.97], [3.74, 1.18, 8.02], [1.87, 2.81, 8.76], [5.59, 2.87, 8.77], [7.46, 4.62, 9.72], [3.82, 4.57, 9.71], [7.48, 0.04, 10.53], [5.64, 6.12, 10.62], [5.61, 1.7, 10.96], [3.74, 3.31, 12.08], [7.6, 3.23, 12.12], [5.66, 1.52, 13.2], [5.65, 6.01, 13.46], [1.87, 6.08, 13.56], [3.76, 4.43, 14.36], [7.53, 4.49, 14.34], [5.6, 2.74, 15.33], [1.88, 2.7, 15.22], [7.52, 1.04, 16.12], [3.75, 1.06, 16.06], [7.53, 5.59, 16.78], [3.76, 5.58, 16.81], [5.63, 3.91, 17.62], [1.88, 3.9, 17.6], [7.51, 2.18, 18.5], [3.75, 2.18, 18.5], [5.64, 0.51, 19.31], [1.87, 0.51, 19.3], [1.87, 5.04, 20.02], [5.65, 5.05, 20.02], [7.51, 3.39, 20.75], [3.76, 3.34, 20.82], [1.95, 1.62, 21.76], [5.56, 1.64, 21.77], [7.52, 8.03, 2.3], [3.76, 8.0, 2.3], [5.65, 9.72, 3.29], [9.38, 9.72, 3.31], [3.76, 11.42, 4.07], [7.52, 11.42, 4.08], [3.76, 6.87, 4.74], [7.52, 6.89, 4.77], [5.65, 8.54, 5.57], [9.4, 8.55, 5.58], [3.76, 10.29, 6.47], [7.51, 10.29, 6.49], [5.63, 11.95, 7.28], [9.39, 11.96, 7.3], [9.42, 7.41, 8.02], [5.63, 7.4, 7.95], [3.77, 9.07, 8.7], [7.55, 9.11, 8.78], [9.3, 10.85, 9.76], [5.73, 10.78, 9.76], [9.55, 6.31, 10.65], [7.42, 12.46, 10.68], [3.76, 7.77, 10.95], [7.54, 7.87, 10.94], [5.57, 9.34, 12.12], [9.41, 9.57, 12.08], [7.52, 7.71, 13.19], [3.75, 7.7, 13.23], [7.44, 12.31, 13.42], [3.83, 12.35, 13.5], [5.64, 10.63, 14.33], [9.38, 10.71, 14.34], [7.55, 8.98, 15.32], [3.78, 8.98, 15.37], [9.41, 7.3, 16.06], [5.64, 7.26, 16.15], [9.38, 11.82, 16.77], [5.65, 11.81, 16.79], [7.51, 10.16, 17.6], [3.77, 10.15, 17.61], [9.41, 8.42, 18.49], [5.65, 8.41, 18.51], [7.53, 6.74, 19.31], [3.75, 6.73, 19.33], [3.76, 11.29, 20.02], [7.52, 11.28, 20.02], [9.39, 9.62, 20.74], [5.64, 9.58, 20.81], [3.83, 7.86, 21.76], [7.44, 7.88, 21.77], [1.87, 1.62, 12.33]], "top_of_the_easiest_route_A": [[7.51, 2.23, 22.85], [1.81, 0.6, 24.09], [5.7, 0.65, 24.14], [9.39, 8.46, 22.85], [3.69, 6.83, 24.09], [7.58, 6.89, 24.14], [5.77, 3.02, 0.04], [1.75, 3.0, 0.04], [3.74, 4.72, 1.1], [7.53, 4.78, 1.14], [3.75, 0.21, 1.38], [7.53, 0.15, 1.49], [1.9, 6.19, 22.57], [3.75, 0.09, 22.69], [7.52, 4.69, 23.04], [3.75, 4.53, 23.04], [7.65, 9.26, 0.04], [3.63, 9.23, 0.04], [5.62, 10.95, 1.1], [9.41, 11.02, 1.14], [5.63, 6.44, 1.38], [9.41, 6.39, 1.49], [3.78, 12.42, 22.57], [5.63, 6.33, 22.69], [9.4, 10.92, 23.04], [5.63, 10.76, 23.04], [5.64, 4.11, 2.03], [1.87, 4.04, 2.06], [3.76, 1.2, 3.46], [7.51, 1.21, 3.49], [3.75, 4.62, 5.27], [7.5, 4.63, 5.28], [1.88, 1.73, 6.75], [5.62, 1.75, 6.79], [5.6, 5.19, 8.54], [1.87, 5.16, 8.52], [7.48, 2.34, 10.06], [3.78, 2.26, 10.07], [1.88, 3.97, 10.76], [7.57, 5.72, 11.95], [3.67, 5.63, 12.05], [3.88, 2.08, 14.04], [7.68, 2.74, 14.42], [5.7, 5.0, 15.5], [1.92, 5.13, 15.46], [5.64, 1.62, 17.35], [1.89, 1.63, 17.28], [7.52, 4.49, 18.8], [3.76, 4.49, 18.81], [3.76, 1.06, 20.58], [7.52, 1.07, 20.59], [1.85, 3.91, 22.08], [5.66, 3.96, 22.09], [7.52, 10.34, 2.03], [3.75, 10.28, 2.06], [5.63, 7.43, 3.46], [9.39, 7.44, 3.49], [5.62, 10.85, 5.26], [9.39, 10.86, 5.27], [3.73, 7.96, 6.76], [7.49, 7.98, 6.77], [7.48, 11.4, 8.48], [3.74, 11.37, 8.53], [9.43, 8.52, 9.97], [5.56, 8.51, 10.04], [3.7, 10.21, 10.8], [9.36, 11.74, 11.83], [5.58, 11.8, 12.05], [5.61, 8.32, 14.1], [9.45, 8.44, 14.12], [7.49, 11.25, 15.53], [3.69, 11.2, 15.5], [7.55, 7.85, 17.33], [3.81, 7.82, 17.38], [9.42, 10.74, 18.78], [5.65, 10.74, 18.83], [5.66, 7.29, 20.59], [9.41, 7.3, 20.58], [3.73, 10.14, 22.08], [7.54, 10.2, 22.09], [5.63, 1.8, 2.29], [1.88, 1.76, 2.3], [3.76, 3.49, 3.28], [7.5, 3.49, 3.3], [1.87, 5.18, 4.06], [5.63, 5.19, 4.07], [1.88, 0.64, 4.74], [5.62, 0.65, 4.77], [3.76, 2.31, 5.56], [7.49, 2.32, 5.57], [1.87, 4.04, 6.44], [5.62, 4.05, 6.48], [3.73, 5.72, 7.27], [7.5, 5.72, 7.28], [7.49, 1.18, 8.01], [3.75, 1.18, 8.0], [1.9, 2.84, 8.69], [5.62, 2.86, 8.81], [7.41, 4.62, 9.71], [3.82, 4.58, 9.71], [7.43, 0.04, 10.56], [5.59, 6.17, 10.64], [1.88, 1.54, 10.94], [3.63, 3.26, 12.11], [7.6, 3.22, 12.2], [5.63, 1.67, 11.33], [1.94, 1.47, 13.2], [5.55, 6.11, 13.4], [3.8, 4.44, 14.3], [7.49, 4.86, 14.12], [5.57, 2.72, 15.33], [1.97, 2.81, 15.3], [7.55, 1.1, 16.15], [3.77, 1.04, 16.11], [7.53, 5.61, 16.82], [3.79, 5.59, 16.78], [5.64, 3.92, 17.61], [1.89, 3.96, 17.56], [7.54, 2.18, 18.52], [3.75, 2.19, 18.51], [5.65, 0.51, 19.33], [1.88, 0.53, 19.3], [1.88, 5.05, 20.02], [5.65, 5.05, 20.03], [7.51, 3.39, 20.76], [3.76, 3.36, 20.81], [1.95, 1.62, 21.76], [5.56, 1.65, 21.78], [7.51, 8.03, 2.3], [3.75, 8.0, 2.3], [5.64, 9.72, 3.28], [9.38, 9.72, 3.3], [3.74, 11.42, 4.06], [7.51, 11.42, 4.06], [3.75, 6.87, 4.74], [7.5, 6.88, 4.75], [5.62, 8.54, 5.56], [9.38, 8.55, 5.56], [3.74, 10.27, 6.45], [7.5, 10.27, 6.43], [5.6, 11.95, 7.25], [9.39, 11.96, 7.27], [9.38, 7.39, 7.94], [5.61, 7.42, 7.98], [3.72, 9.06, 8.71], [7.48, 9.12, 8.74], [9.3, 10.82, 9.63], [5.69, 10.82, 9.71], [9.37, 6.27, 10.5], [7.52, 12.37, 10.57], [3.7, 7.8, 11.05], [7.51, 7.94, 10.93], [5.52, 9.44, 12.12], [9.46, 9.45, 12.08], [7.54, 7.81, 13.16], [3.52, 7.64, 13.36], [7.6, 12.29, 13.44], [3.82, 12.39, 13.53], [5.66, 10.68, 14.32], [9.44, 10.76, 14.32], [7.52, 8.98, 15.35], [3.98, 8.97, 15.48], [9.41, 7.27, 16.1], [5.69, 7.24, 16.15], [9.4, 11.83, 16.77], [5.62, 11.82, 16.79], [7.52, 10.16, 17.62], [3.78, 10.15, 17.67], [9.42, 8.43, 18.5], [5.68, 8.42, 18.54], [7.54, 6.74, 19.33], [3.76, 6.73, 19.36], [3.76, 11.29, 20.04], [7.54, 11.29, 20.03], [9.39, 9.63, 20.74], [5.65, 9.59, 20.82], [3.84, 7.86, 21.76], [7.45, 7.88, 21.78], [0.83, 7.05, 13.62]]}, "notes_on_the_results": {"doubts": ["For Mo in place of Si, with one Si vacancy, at the boundary: the final single point at its highest point along [1-10] is magnetic, which lowers it by 0.20 eV in r²SCAN and 0.06 eV in RPBE, and it wasn't relaxed in that state."]}, "run_times": ["search for forms and paths on the learned potential PET-MAD, 2 runs (95 to 179 atoms): 30 to 6,914 s each on 16 vCPUs (AMD EPYC 9755, Intel Xeon).", "r²SCAN relaxations of forms, paths and saddles in the DFT code, 19 runs (95 to 179 atoms): 11 to 175 s each on one H100.", "force constants on the learned potential PET-MAD, from which DFT's optimiser starts, 14 runs (95 to 179 atoms): 59 to 574 s each on 8 vCPUs (AMD EPYC, AMD EPYC 9755, Intel Xeon).", "search for forms and paths on the learned potential PET-MAD, 16 runs (95 to 179 atoms): 2 to 561 s each on 8 vCPUs (AMD EPYC, AMD EPYC 9755, Intel Xeon).", "r²SCAN single point, with a search for lower electronic states, in the DFT code, 13 runs (95 to 180 atoms): 41 to 105 s each on one H100.", "PBEsol stresses of the perfect crystal, for its lattice, in the DFT code (3 atoms): 6 s on 16 vCPUs (AMD EPYC).", "PBEsol single point, with a search for lower electronic states, in the DFT code, 5 runs (179 to 180 atoms): 25 to 32 s each on one H100.", "RPBE stresses of the perfect crystal, for its lattice, in the DFT code (3 atoms): 6 s on 16 vCPUs (AMD EPYC).", "RPBE single point, with a search for lower electronic states, in the DFT code, 4 runs (179 atoms): 25 to 35 s each on one H100.", "RPBE single point, with a search for lower electronic states, in the DFT code (180 atoms): 26 s on one H200.", "r²SCAN relaxations of forms, paths and saddles in the DFT code, 7 runs (95 atoms): 70 to 754 s each on 8 vCPUs (AMD EPYC 9755).", "r²SCAN single point, with a search for lower electronic states, in the DFT code, 4 runs (95 to 96 atoms): 340 to 816 s each on 8 vCPUs (AMD EPYC, AMD EPYC 9755).", "r²SCAN single point, with a search for lower electronic states, in the DFT code, in which at least one calculation stopped for want of memory, 2 runs (95 atoms): 1,001 to 1,186 s each on 8 vCPUs (AMD EPYC 9755).", "PBEsol single point, with a search for lower electronic states, in the DFT code, 3 runs (95 to 96 atoms): 149 to 269 s each on 8 vCPUs (AMD EPYC, AMD EPYC 9755).", "RPBE single point, with a search for lower electronic states, in the DFT code, 3 runs (95 to 96 atoms): 137 to 270 s each on 8 vCPUs (AMD EPYC, AMD EPYC 9755)."]}